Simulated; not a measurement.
{"formula": "K2BaCdAs2", "space_group": "Pmc2_1", "property": "refractive index and optical absorption", "method": {"name": "r²SCAN+rVV10 by independent particles, moved to HSE06's gap, without excitons, local fields, phonons or spin–orbit coupling", "program": "dft", "known_error": "In our tests on 54 crystals with direct gaps over 1.2 eV, it missed the refractive index measured below the gap by 3% on average, while Abbe numbers were about a quarter too high, and absorption near the edge was often only half the measured."}, "caution": "Some of these results are doubtful; see the notes after them.", "values": {"refractive_index_at_long_wavelengths": 2.96, "electronic_permittivity": 8.78, "refractive_index_at_589_nm": 3.49, "refractive_index_at_589_nm_by_polarisation": {"along a": 3.7, "along b": 3.3, "along c": 3.46}, "birefringence_at_long_wavelengths": 0.149, "birefringence_at_589_nm": 0.398, "abbe_number": null, "onset_of_direct_absorption_at_1_per_μm_eV": 0.91, "onset_above_band_gap_eV": 0.14, "onset_of_direct_absorption_at_10_per_μm_eV": 2.08, "direct_absorption_at_589_nm_per_μm": 11, "efficiency_of_an_ideal_solar_cell_0.5_μm_thick_by_direct_absorption_percent": 22.2}, "structure": {"cell": {"a": 4.768, "b": 9.362, "c": 8.092}, "sites": [["K", "2a", 0, 0.1631, 0], ["K", "2b", 0.5, 0.0751, 0.3272], ["Ba", "2a", 0, 0.4433, 0.3504], ["Cd", "2b", 0.5, 0.3183, 0.6932], ["As", "2a", 0, 0.1772, 0.608], ["As", "2b", 0.5, 0.3903, 0.0553]], "relaxed_in": "r²SCAN+rVV10", "starting_structure": "a calculated one, made by putting other elements into a structure from the Materials Project or the Crystallography Open Database and relaxing it with the learned potential PET-OMat"}, "ground_state": {"method": "r²SCAN+rVV10", "program": "dft", "energy_above_hull_meV_per_atom": 0, "magnetic_order": "none"}, "notes_on_the_results": {"notes": ["Every transition is moved up by 0.26 eV, which makes the least direct gap 0.79 eV, as in HSE06. The band gap in HSE06 is 0.76 eV, and without phonons nothing is absorbed between the two.", "The transition across r²SCAN+rVV10's least direct gap, at Γ, is weak: its Kane energy 2|p|²/m is 0.90 eV, as a mean over polarisations (2.7 along a, 0.00 along b and 0.00 along c). The first transition at that point whose mean Kane energy is 1 eV or more lies 0.08 eV higher.", "Some polarisation reaches 1 per μm at 0.83 eV, and at 1.09 eV all of them do, a spread of 0.26 eV. By axis, it is first reached at 0.83 eV along a, 1.09 eV along b and 0.89 eV along c.", "Up to 8 eV, the mean ε₂, smoothed by 0.1 eV, has a peak of 11 at 3.9 eV.", "Light of 589 nm lies above the direct gap, so the index there is the real part of a complex one, which we haven't tested and which can change fast with the wavelength. The mean index rises by 0.4433 from 656 to 486 nm, for an Abbe number of 5.6, which doesn't count, since the crystal absorbs at or near those wavelengths.", "Sunlight (AM1.5G) offers 56.9 mA/cm² above the band gap of 0.76 eV, of which a film 500 nm thick on a mirror, with no reflection at its front, absorbs 50.3. With only the radiative loss of a perfect absorber with that gap, a film's efficiency would be 22.2%.", "The onsets share the error of HSE06's gap. In our tests on 27 semiconductors to which it gave under 1 eV, HSE06 missed the measured gap by 0.2 eV on average.", "The remaining notes are on the crystal's structure and ground state.", "In r²SCAN+rVV10, a gap as narrow as this crystal's is often half the real one, or less."]}, "run_times": {"this_property": ["HSE06 single point with band energies (12 atoms, 54 k-points, bands at 5 k-points): 42 s on 16 vCPUs (Intel Xeon).", "r²SCAN+rVV10 single point with independent-particle optics (12 atoms, 90 k-points, 45-point k-mesh for the optics, 152 bands, k·p interpolation between the k-points): 2.4 min on 4 vCPUs (Intel Xeon).", "r²SCAN+rVV10 single point with independent-particle optics (12 atoms, 90 k-points, 1 k-point for the optics, 30 empty bands): 1.9 min on 4 vCPUs (Intel Xeon).", "Together these used 28 vCPU-minutes."]}}